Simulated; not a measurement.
{"formula": "C19H13N5O2", "space_group": "Cc", "property": "relaxed structure and formation energy", "method": {"name": "r²SCAN+rVV10", "program": "dft", "known_error": "On molecular and organic crystals with hydrogen in our tests, none with a Hubbard U, it put 14 formation energies 0.1 eV per atom below their measured enthalpies, and made volumes 5% too small, on average. Its competing phases and elements may have used any of our builds. Put on one zero, their energies agreed within 0.13 meV per atom in nine of ten, but about one magnetic run in fifty ended in another state."}, "notes": ["The hull is built from a list of measured and predicted phases of these elements, in the same method. Most of those were relaxed by a learned potential and then loosely by DFT, which in a few left the potential's cell as it was.", "The formation energy leaves out zero-point energy, which matters with so much hydrogen.", "The cohesive energy is relative to free atoms, and not to free molecules.", "An organic compound can lie far above the hull and still keep, since its bonds change only over high barriers.", "The groups are judged by their atoms' distances, and leave out bonds to metals.", "A label such as C1 counts that element's sites, in the structure's order.", "The formation energy is relative to graphite, H₂ molecules, O₂ molecules and N₂ molecules.", "Our list of phases has no other structure of this formula, so none was compared.", "In a crystal of molecules, the gap in r²SCAN+rVV10 was typically 35 to 45% narrower than by G₀W₀ in our tests."], "structure": {"cell": {"a": 16.078, "b": 9.653, "c": 12.843, "beta": 127.41}, "sites": [["C", "4a", 0, -0.0034, 0], ["C", "4a", 0.0227, 0.4519, 0.4665], ["C", "4a", 0.0422, 0.3485, 0.13], ["C", "4a", 0.0974, 0.0395, 0.5331], ["C", "4a", 0.0997, 0.1104, 0.4397], ["C", "4a", 0.1223, 0.4978, 0.5684], ["C", "4a", 0.132, 0.3993, 0.1505], ["C", "4a", 0.1918, -0.0014, 0.167], ["C", "4a", 0.2016, 0.1651, 0.9057], ["C", "4a", 0.2109, 0.3083, 0.9189], ["C", "4a", 0.1977, 0.1517, 0.4624], ["C", "4a", 0.2812, 0.0827, 1.0067], ["C", "4a", 0.2989, 0.368, 0.0312], ["C", "4a", 0.3497, 0.1476, 0.5039], ["C", "4a", 0.368, 0.1412, 0.1211], ["C", "4a", 0.3767, 0.2844, 0.1327], ["C", "4a", 0.41, 0.4566, 0.8798], ["C", "4a", 0.4202, 0.3835, 0.795], ["C", "4a", 0.4459, 0.0975, 0.5274], ["H", "4a", 0.0118, 0.3751, 0.3975], ["H", "4a", 0.0461, 0.2702, 0.1932], ["H", "4a", 0.135, 0.1168, 0.8174], ["H", "4a", 0.1501, 0.374, 0.8403], ["H", "4a", 0.1888, 0.4538, 0.5787], ["H", "4a", 0.2074, 0.3569, 0.2296], ["H", "4a", 0.3067, 0.4798, 0.0383], ["H", "4a", 0.333, 0.0501, 0.811], ["H", "4a", 0.3337, 0.4809, 0.8534], ["H", "4a", 0.352, 0.347, 0.7009], ["H", "4a", 0.4277, 0.0745, 0.1995], ["H", "4a", 0.4443, 0.3306, 0.2215], ["H", "4a", 0.4959, 0.4464, 0.5695], ["O", "4a", 0.1905, 0.098, 0.2243], ["O", "4a", 0.2723, 0.0858, 0.7175], ["N", "4a", 0.0126, 0.1471, 0.3224], ["N", "4a", 0.2227, 0.28, 0.4579], ["N", "4a", 0.2759, 0.0638, 0.4922], ["N", "4a", 0.3194, 0.2776, 0.4852], ["N", "4a", 0.436, -0.0003, 0.4459]], "relaxed_in": "r²SCAN+rVV10", "before_relaxation": {"source": "a measured one from the Crystallography Open Database", "space_group": "Cc", "cell": {"a": 16.384, "b": 9.725, "c": 13.181, "beta": 127.36}, "sites": [["C", "4a", 0, 0.0023, 0], ["C", "4a", 0.0164, 0.4572, 0.4693], ["C", "4a", 0.0326, 0.3601, 0.1348], ["C", "4a", 0.0958, 0.0354, 0.5351], ["C", "4a", 0.0993, 0.1078, 0.4465], ["C", "4a", 0.1128, 0.4965, 0.573], ["C", "4a", 0.1209, 0.4102, 0.1561], ["C", "4a", 0.1876, 0.0049, 0.1656], ["C", "4a", 0.1893, 0.1582, 0.8959], ["C", "4a", 0.1933, 0.3035, 0.9036], ["C", "4a", 0.1958, 0.1497, 0.4688], ["C", "4a", 0.2705, 0.0863, 0.9971], ["C", "4a", 0.2778, 0.3672, 0.0099], ["C", "4a", 0.3432, 0.1442, 0.5049], ["C", "4a", 0.3531, 0.1507, 0.104], ["C", "4a", 0.3565, 0.2916, 0.1097], ["C", "4a", 0.4132, 0.4632, 0.8838], ["C", "4a", 0.4238, 0.3884, 0.8035], ["C", "4a", 0.4386, 0.094, 0.5291], ["H", "4a", 0.0112, 0.3945, 0.4124], ["H", "4a", 0.0365, 0.2969, 0.1906], ["H", "4a", 0.1337, 0.1131, 0.8248], ["H", "4a", 0.1394, 0.3558, 0.8375], ["H", "4a", 0.1711, 0.4604, 0.5862], ["H", "4a", 0.1851, 0.3807, 0.2263], ["H", "4a", 0.2812, 0.4628, 0.0137], ["H", "4a", 0.3272, 0.04, 0.8082], ["H", "4a", 0.3485, 0.4865, 0.8594], ["H", "4a", 0.3645, 0.3601, 0.7255], ["H", "4a", 0.4062, 0.099, 0.1718], ["H", "4a", 0.4123, 0.3358, 0.1814], ["H", "4a", 0.4949, 0.4461, 0.5553], ["O", "4a", 0.1852, 0.1016, 0.2201], ["O", "4a", 0.2677, 0.0756, 0.7152], ["N", "4a", 0.0143, 0.1454, 0.3318], ["N", "4a", 0.2221, 0.2764, 0.4703], ["N", "4a", 0.2694, 0.061, 0.4902], ["N", "4a", 0.3172, 0.2734, 0.4942], ["N", "4a", 0.4295, 0.004, 0.4455]]}}, "values": {"formation_energy_eV_per_atom": -0.046, "energy_above_hull_meV_per_atom": 250, "cohesive_energy_eV_per_atom": 5.34, "band_gap_eV": 3.64, "gap_is_direct": true, "least_direct_gap_eV": 3.64, "density_g_per_cm3": 1.44, "volume_Å3_per_atom": 10.15, "magnetic_order": "none", "covalent_groups_of_non_metals_per_formula_unit": {"C19H13N5O2": 1}, "dimensions_of_bonding": 0, "is_polar": true, "nearest_neighbours_Å": {"H–O": 1.04, "C–H": 1.08, "C–O": 1.22, "C–N": 1.31, "C–C": 1.38}, "neighbours": {"C1, C3, C6, C7, C9, C10, C13, C15, C16 and C17": "1 H at 1.08 Å and 2 C at 1.38 to 1.39 Å (C–C–C 118 to 120°)", "C2 and C18": "1 H at 1.08 Å, 1 N at 1.33 Å and 1 C at 1.39 Å (N–C–C 123°)", "C4": "3 C (1 at 1.39, 1 at 1.40 and 1 at 1.49 Å)", "C5, C12 and C19": "1 N at 1.34 to 1.42 Å and 2 C at 1.39 to 1.47 Å", "C8": "2 O at 1.22 and 1.32 Å (124° apart) and 1 C at 1.49 Å", "C11 and C14": "2 N at 1.31 to 1.37 Å and 1 C at 1.47 Å", "H1, H2, H3, H4, H5, H6, H7, H9, H10, H11, H12 and H13": "1 C at 1.08 Å", "H8": "1 O at 1.04 Å, facing 1 N at 1.58 Å (O–H···N 171°)", "O1": "1 C at 1.22 Å", "O2": "1 H at 1.04 Å and 1 C at 1.32 Å", "N1 and N5": "2 C at 1.33 to 1.35 Å (118° apart)", "N2 and N4": "1 C at 1.31 Å and 1 N at 1.37 Å (C–N–N 107 to 108°)", "N3": "3 C (1 at 1.36, 1 at 1.37 and 1 at 1.42 Å)"}, "lowest_mixture_of_other_formulas": [{"formula": "C", "share_of_atoms": 0.449}, {"formula": "NH4CH2O2N", "space_group": "Ibam", "share_of_atoms": 0.282, "formation_energy_eV_per_atom": -0.731, "structure_is_from": "the Materials Project"}, {"formula": "NH3", "space_group": "P2_13", "share_of_atoms": 0.205, "formation_energy_eV_per_atom": -0.365, "structure_is_from": "the Materials Project"}, {"formula": "C3H6N6", "space_group": "P2_1/c", "share_of_atoms": 0.064, "formation_energy_eV_per_atom": -0.23}], "energy_above_that_mixture_meV_per_atom": 250}, "measured": ["Measured at 295 K: a = 16.384 Å, b = 9.725 Å, c = 13.181 Å and β = 127.36° (Mazur et al., Acta Crystallographica C, 2008; COD 2016818). The relaxed volume is 5.2% smaller. In the measured cell, the relaxed fractional coordinates put every atom but H within 0.25 Å of its measured place, and every H within 0.43 Å. A measured place of H is often rough, above all where it was found with X-rays, which hardly see H and put it too near the atom that it is bonded to."], "notes_on_the_results": {"notes": ["DFT reaches this structure both by itself and after a learned potential has taken the relaxation's first steps. No distortion of lower symmetry was looked for, except any that an order of spins or orbitals brings, so the crystal may be unstable against one.", "Its volume ends 5% smaller than in the measured structure from which it began. The calculation leaves out thermal and zero-point expansion.", "The strongest bonds, judged by their lengths, form separate C₁₉H₁₃O₂N₅ groups, and the shortest contact between those is H–N at 1.58 Å. Between atoms other than H it is O–N at 2.61 Å.", "No moments survive from a start with parallel spins.", "The band gap is direct, at Γ. The conduction bands are as low at the zone-boundary point k = (1, 0, 0), to within 0.01 eV. Here k is in the reciprocal axes of the conventional cell."]}, "run_times": {"relaxation_and_ground_state": ["The learned potential PET-MAD, first guess at the structure, which DFT may not use (78 atoms): 72 s on 4 vCPUs (AMD EPYC).", "r²SCAN+rVV10 single point, 2 runs (78 atoms, 16 k-points, spin-polarised): 13 to 25 s each on 16 vCPUs.", "r²SCAN+rVV10 relaxation, 3 runs (78 atoms): from 28 s (48 k-points, 2 steps) to 71 s (16 k-points, 14 steps) on 16 vCPUs (Intel Xeon), summing to 2.4 min.", "r²SCAN+rVV10 single point with band energies, 2 runs (78 atoms, 16 k-points): 15 s (bands at 10 k-points) and 23 s (bands at 55 k-points) on 16 vCPUs.", "Together these used 64 vCPU-minutes."]}}